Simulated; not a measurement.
{"formula": "CH4S", "space_group": "C2/c", "property": "relaxed structure and formation energy", "method": {"name": "r²SCAN+rVV10", "program": "dft", "known_error": "On molecular and organic crystals with hydrogen in our tests, none with a Hubbard U, it put 14 formation energies 0.1 eV per atom below their measured enthalpies, and made volumes 5% too small, on average. Its competing phases and elements may have used any of our builds. Put on one zero, their energies agreed within 0.13 meV per atom in nine of ten, but about one magnetic run in fifty ended in another state."}, "notes": ["The hull is built from a list of measured and predicted phases of these elements, in the same method. Most of those were relaxed by a learned potential and then loosely by DFT, which in a few left the potential's cell as it was.", "The formation energy leaves out zero-point energy, which matters with so much hydrogen.", "An organic compound can lie far above the hull and still keep, since its bonds change only over high barriers.", "A label such as H1 counts that element's sites, in the structure's order.", "The formation energy is relative to graphite, H₂ molecules and orthorhombic S₈.", "Our list of phases has no other structure of this formula, so none was compared."], "caution": "Some of these results are doubtful; see the notes after them.", "structure": {"cell": {"a": 7.06, "b": 11.497, "c": 3.539, "beta": 113.65}, "sites": [["C", "4e", 0, 0.1569, 0.25], ["H", "8f", 0.0914, 0.1022, 0.511], ["H", "8f", 0.1024, 0.2114, 0.1636], ["S", "4e", 0, 0.5488, 0.25]], "relaxed_in": "r²SCAN+rVV10", "before_relaxation": {"source": "a calculated one from the Alexandria database", "space_group": "C2/c", "cell": {"a": 7.862, "b": 12.82, "c": 3.749, "beta": 110.84}, "sites": [["C", "4e", 0, 0.1577, 0.25], ["H", "8f", 0.0811, 0.1084, 0.4887], ["H", "8f", 0.0905, 0.207, 0.158], ["S", "4e", 0, 0.5371, 0.25]]}}, "values": {"formation_energy_eV_per_atom": -0.144, "energy_above_hull_meV_per_atom": 71, "cohesive_energy_eV_per_atom": 3.5, "band_gap_eV": 0.0, "states_at_fermi_level_per_eV_per_atom": 0.07, "unenhanced_sommerfeld_coefficient_mJ_per_K2_per_mol_of_atoms": 0.17, "density_g_per_cm3": 1.21, "volume_Å3_per_atom": 10.96, "magnetic_order": "none", "dimensions_of_bonding": 1, "is_polar": false, "nearest_neighbours_Å": {"C–H": 1.09, "S–S": 2.1}, "neighbours": {"C": "4 H at 1.09 Å", "H1": "1 C at 1.09 Å", "H2": "1 C at 1.09 Å", "S": "2 S at 2.10 Å (115° apart)"}, "lowest_mixture_of_other_formulas": [{"formula": "CH4", "space_group": "I-43m", "share_of_atoms": 0.833, "formation_energy_eV_per_atom": -0.258, "structure_is_from": "the Materials Project"}, {"formula": "S", "share_of_atoms": 0.167}], "energy_above_that_mixture_meV_per_atom": 71}, "notes_on_the_results": {"notes": ["DFT reaches this structure both by itself and after a learned potential has taken the relaxation's first steps. No distortion of lower symmetry was looked for, except any that an order of spins or orbitals brings, so the crystal may be unstable against one.", "The states at the Fermi level are averaged over about 0.1 eV. Its bands overlap so little that this average may be what gives it most of them, so they and the Sommerfeld coefficient are only rough.", "The strongest bonds, judged by their lengths, form chains and separate CH₄ groups, and the shortest contact between those is H–H at 2.51 Å. That joins two of one kind of part, and not parts of different kinds. Between atoms other than H it is C–C at 3.54 Å.", "No moments survive from a start with parallel spins.", "It has no gap, as the valence and conduction bands overlap, by at least 0.03 eV.", "Its bands, in r²SCAN+rVV10, touch or overlap only slightly, and that functional can close a real gap."]}, "run_times": {"relaxation_and_ground_state": ["The learned potential PET-MAD, first guess at the structure, which DFT may not use (12 atoms): 14 s on 4 vCPUs (Intel Xeon).", "r²SCAN+rVV10 single point, 4 runs (12 atoms): from 7 s (54 k-points, spin-polarised) to 11 s (105 k-points, spin-polarised, light settings) on 4 vCPUs (Intel Xeon), summing to 33 s.", "r²SCAN+rVV10 relaxation, 5 runs (12 atoms): from 7 s (45 k-points, 8 steps) to 22 s (72 k-points, 20 steps) on 16 vCPUs (Intel Xeon), summing to 66 s.", "r²SCAN+rVV10 single point with band energies, 5 runs (12 atoms, 192 k-points): from 4 s (bands at 43 k-points) to 15 s (bands at 1,643 k-points) on 16 vCPUs (Intel Xeon), summing to 46 s.", "Together these used 33 vCPU-minutes."]}}